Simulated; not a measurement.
{"formula": "AgBiS2", "space_group": "R-3m", "property": "point defect", "of": {"defect": "Ag vacancy"}, "method": {"name": "HSE06 supercell at one k-point, with the atoms held where r²SCAN left them after a search in PBEsol, and corrected for its size", "program": "VASP 6.6.1, with our DFT code for the band gap and the permittivities, and pydefect 0.10.1 for the correction"}, "notes": ["Charges from +1 to −1 were calculated, in a supercell of 48 atoms whose images lie 10.5 Å apart. There, at one mean-value k-point, away from Γ, VASP relaxed eight defect structures with PBEsol, and then, with r²SCAN, the best at each charge that the defect held. A relaxation stops, often at its first step in the second functional, once it is predicted to gain under 4 meV more in the first or 8 meV in the second, and that gain is counted. One that runs out of steps may have up to 50 meV left. The size correction (after Kumagai and Oba) uses a static permittivity of 34 to 116 by axis.", "A shallow level's depth isn't the hybrid's own, since the model takes its mass and permittivity from the study in r²SCAN.", "The remaining notes are on the crystal's structure and ground state.", "A measured crystal that otherwise matches it is reported with a distortion to a lower symmetry, which the calculated one lacks.", "A real form can lie above another if it is made at high pressure or temperature. DFT can also misrank two forms, as r²SCAN puts rutile above anatase, and hcp Co above bcc.", "r²SCAN puts Cu's and Ag's filled d levels too high, so such a compound's gap is typically 0.6 to 1.1 eV too narrow, and can close.", "With spin–orbit coupling a gap in r²SCAN is usually too narrow, so it needn't be nearer the real one than the gap without."], "caution": "Some of these results are doubtful; see the notes after them.", "structure": {"cell": {"a": 4.027, "c": 19.014}, "sites": [["Ag", "3a", 0, 0, 0], ["Bi", "3b", 0, 0, 0.5], ["S", "6c", 0, 0, 0.2524]], "relaxed_in": "r²SCAN", "starting_structure": "a measured one from the Crystallography Open Database"}, "values": {"host_band_gap_eV": 1.11, "stable_charges": [0, -1], "transition_levels": [{"charges": "0/-1", "above_valence_band_eV": 0.0, "below_conduction_band_eV": 1.11, "kind": "shallow acceptor"}]}, "ground_state": {"method": "r²SCAN", "program": "our DFT code", "energy_above_hull_meV_per_atom": 10, "magnetic_order": "none"}, "notes_on_the_results": {"notes": ["VASP then ran HSE06 on two of the defect's structures and on the perfect cell, with the atoms held. Those are the states that were stable in r²SCAN or might become so, and the hybrid hasn't tested any other charge. The valence-band top is the perfect cell's highest level, moved by r²SCAN's step from its k-point to the true top, and the gap of 1.1 eV is HSE06's by our DFT code. These values leave out spin–orbit coupling, which narrows the ground state's gap by 0.42 eV.", "As the Fermi level rises through the gap, the defect's charge goes from 0 to −1. (0/−1) is shallow: no deeper state of its hole was found, and a hydrogen-like model with a calculated band mass of 0.31 free-electron masses binds it by under 0.01 eV. No positive state was found to be stable in the gap.", "Counting from the valence-band top, the study from r²SCAN's energies, in the same gap, has (0/−1) shallow, under 0.01 eV from the valence-band top by a hydrogen-like model.", "At a charge of −1, its 6 nearest S (at first 2.79 Å away) move about 0.1 Å outwards.", "In HSE06 some of the charge is in a band at a charge of 0, so that state is left out.", "These further numbers aren't settled. A state at a charge of 0 isn't counted, since some of the charge is in a band. If it is counted, then by HSE06's own states, at 0 and −1, (0/−1) lies 0.23 eV inside the valence band. The energy of so spread a hole depends on the cell. At its one k-point, the perfect crystal's highest filled level lies 0.36 eV below the valence-band top, and the hole gains up to 0.12 eV by exchange with itself.", "The remaining notes are on the crystal's structure and ground state.", "The crystal's relaxation began in space group P-3m1 with 12 atoms in the primitive cell, and ended within 0.03 Å of the higher symmetry of space group R-3m.", "The crystal lies 10 meV per atom above another structure of this formula, one from our own calculations in space group P3_121."], "on_the_method": {"known_error": "This sort of defect wasn't checked systematically, but donors' levels deeper than 0.1 eV were 0.3 eV from measured ones on average, and anion vacancies' 0.5 eV."}}, "run_times": {"this_property": ["Our DFT code, r²SCAN single point (4 atoms, 108 k-points): 5 s on 4 vCPUs (AMD EPYC).", "Our DFT code, HSE06 single point with band energies (4 atoms, 196 k-points, bands at 6 k-points): 70 s on 16 vCPUs (AMD EPYC).", "Our DFT code, HSE06 single point (4 atoms, 196 k-points): 15 s on 16 vCPUs (AMD EPYC).", "Our DFT code, r²SCAN single point with band energies (4 atoms, 196 k-points, bands at 4 k-points): 6 s on 4 vCPUs (AMD EPYC).", "Our DFT code, r²SCAN DFPT Γ-point phonons, permittivity and Born charges with their ground state (4 atoms, 196 k-points, 784-point k-mesh for the density and further k-points of its own for the field's response): 71 s on 4 vCPUs (AMD EPYC).", "Our DFT code, r²SCAN DFPT Γ-point phonons with their ground state (4 atoms, 864 k-points): 16 s on 16 vCPUs (AMD EPYC).", "pydefect, finite-size charge corrections, 8 runs: 2 s each on 4 vCPUs, summing to 16 s.", "Its runs, timed or not, include those on the perfect crystal, and the semilocal search for the defect's structures."]}}